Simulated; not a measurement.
{"formula": "MnInTiS3", "space_group": "Cmcm", "property": "orbital make-up of the electronic states", "method": {"name": "r²SCAN, with Löwdin's projections of the states", "program": "our DFT code", "known_error": "In our tests on 61 crystals, our DFT code and VASP agreed within 0.05 eV on a centre and 1 point on a share nine times in ten, but another choice of orbitals often changes a share by 10 to 60% of itself, and typically moves a centre by 0.1 eV, or by 0.3 for an early metal's d and 0.7 for a metal's p."}, "notes": ["Our DFT code projects the states on free atoms' orbitals, made orthogonal by Löwdin's method, and our own script averages over energy, so counts and shares are approximate.", "A shell's centre is the mean energy of the middle 80% of its filled states, over all its element's atoms, and its marks are the means around their 10% and 90% points. Its count includes its share of the bonds, so a formally empty shell has one too.", "Energies are from the Fermi level, and states are counted down to −12 eV, or −17 for In 5s, In 5p, Ti 3d and S 3p. A shell may have gaps between its marks, so its centre is a mean and needn't be a level. Weight in a distant band can pull a mark far out, and the centre too.", "Densities of states are of both spins, and are converged to about 5%, except beside narrow peaks and in dips. Those at the Fermi level are averaged over about 0.1 eV, so beside a steep edge they take in its tail.", "The rest of the states lies in shells that aren't named, such as most elements' outer s, or in no orbital, as between the atoms. Most metals' empty p shells aren't projected on, so their neighbours' counts and shares take in part of that weight.", "These states are calculated without spin–orbit coupling, which would split In 5p.", "The remaining notes are on the crystal's structure and ground state.", "Without a U, r²SCAN can turn an insulating sulfide or selenide with moments into a metal, as r²SCAN did GaV₄S₈ in our tests, though most such metals had no gap in HSE06 either.", "r²SCAN can give a metal moments that are too large, or that the real one lacks, and can choose the wrong order."], "values": {"filled_shells": {"Mn 3d": {"electrons_per_atom": 5.4, "centre_eV": -3.42, "lower_mark_eV": -5.2, "upper_mark_eV": -1.4}, "In 5s": {"electrons_per_atom": 1.6, "centre_eV": -4.3, "lower_mark_eV": -7.3, "upper_mark_eV": -1.3}, "In 5p": {"electrons_per_atom": 1.3, "centre_eV": null, "lower_mark_eV": null, "upper_mark_eV": -1.3}, "Ti 3d": {"electrons_per_atom": 2.7, "centre_eV": -2.97, "lower_mark_eV": null, "upper_mark_eV": -0.3}, "S 3p": {"electrons_per_atom": 4.7, "centre_eV": -4.06, "lower_mark_eV": -6.2, "upper_mark_eV": -1.9}}, "states_at_the_fermi_level_per_eV_per_atom": 0.34, "mean_states_per_eV_per_atom_in_ranges_from_the_fermi_level": {"−1.5 to 0 eV": 0.31, "−0.3 to 0 eV": 0.23, "0 to 0.3 eV": 0.37, "0 to 1.5 eV": 0.61}, "shares_at_the_fermi_level_percent": {"Ti 3d": 62, "Mn 3d": 12, "S 3p": 11, "In 5p": 7, "In 5s": 3, "the rest": 5}, "states_at_the_fermi_level_per_eV_per_atom_of_its_element": {"Mn 3d": 0.25, "In 5s": 0.055, "In 5p": 0.15, "Ti 3d": 1.29, "S 3p": 0.072}}, "structure": {"cell": {"a": 3.571, "b": 13.291, "c": 9.84}, "sites": [["Mn", "4c", 0, 0.4142, 0.25], ["In", "4c", 0, 0.7196, 0.25], ["Ti", "4a", 0, 0, 0], ["S", "4c", 0, 0.0399, 0.25], ["S", "8f", 0, 0.3713, 0.0209]], "relaxed_in": "r²SCAN", "starting_structure": "a calculated one from the Open Quantum Materials Database"}, "ground_state": {"method": "r²SCAN", "program": "our DFT code", "energy_above_hull_meV_per_atom": 97, "magnetic_order": "antiferromagnetic"}, "notes_on_the_results": {"notes": ["Part of In 5p lies far down, among the s bands, which pull its lower mark down to −14.0 eV, and can pull its centre too, which comes out at −5.77 eV, so neither is given as a value.", "Part of Ti 3d lies far down, among the s bands, which pull its lower mark down to −7.8 eV, so that isn't given as a value.", "Within 1.5 eV of the Fermi level the density of states, per eV and atom and averaged over about 0.1 eV, is highest (0.97) at +1.25 eV. Within 1.5 eV of the Fermi level it is lowest (0.18) at −0.30 eV."]}, "run_times": {"this_property": ["Our DFT code, r²SCAN single point with density of states (24 atoms, 120 k-points, 630-point k-mesh for the density of states, spin-polarised): 2.7 min on 16 vCPUs (AMD EPYC)."]}}